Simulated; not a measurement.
{"formula": "PtCu4Au4", "space_group": "I4/mmm", "property": "relaxed structure and formation energy", "method": {"name": "r²SCAN", "program": "dft", "known_error": "On alloys and other crystals with few anions or none in our tests, it missed measured formation enthalpies by 0.05 eV per atom and volumes by 1.5% on average. Its competing phases and elements may have used any of our builds. Put on one zero, their energies agreed within 0.13 meV per atom in nine of ten, but about one magnetic run in fifty ended in another state."}, "notes": ["A learned potential took the relaxation's first steps, and DFT finished it. No distortion of lower symmetry was looked for, except any that an order of spins or orbitals brings, so the crystal may be unstable against one.", "The values with spin–orbit coupling rest on a further run, with no atom moved. All the others leave it out.", "The hull is built from a list of measured and predicted phases of these elements, in the same method. Most of those were relaxed by a learned potential and then loosely by DFT, which in a few left the potential's cell as it was.", "In our tests the cohesive energies of 22 transition metals missed by 0.4 eV per atom on average, and a compound carries its elements' errors in proportion.", "The states at the Fermi level are averaged over about 0.1 eV.", "The formation energy is relative to fcc Pt, fcc Cu and fcc Au.", "Our list of phases has no other structure of this formula, so none was compared."], "values": {"formation_energy_eV_per_atom": -0.063, "energy_above_hull_meV_per_atom": 28, "cohesive_energy_eV_per_atom": 3.95, "band_gap_eV": 0.0, "states_at_fermi_level_per_eV_per_atom": 0.24, "unenhanced_sommerfeld_coefficient_mJ_per_K2_per_mol_of_atoms": 0.57, "density_g_per_cm3": 15.51, "volume_Å3_per_atom": 14.72, "magnetic_order": "none", "formation_energy_with_spin_orbit_eV_per_atom": -0.068, "band_gap_with_spin_orbit_eV": 0.0, "states_at_fermi_level_with_spin_orbit_per_eV_per_atom": 0.26, "dimensions_of_bonding": 3, "is_polar": false, "nearest_neighbours_Å": {"Cu–Au": 2.66, "Pt–Cu": 2.7}, "neighbours": {"Pt": "8 Cu at 2.70 Å and 4 Au at 2.72 Å [cuboctahedron]", "Cu": "6 Au (4 at 2.66 and 2 at 2.85 Å), 2 Pt at 2.70 Å and 4 Cu (2 at 2.75 and 2 at 2.80 Å) [cuboctahedron]", "Au": "6 Cu (4 at 2.66 and 2 at 2.85 Å), 1 Pt at 2.72 Å and 5 Au (4 at 2.83 and 1 at 3.04 Å) [cuboctahedron]"}, "shortest_distances_of_other_pairs_Å": {"Pt–Pt": 3.68}, "lowest_mixture_of_other_formulas": [{"formula": "PtCu3Au2", "space_group": "Cmmm", "share_of_atoms": 0.667, "formation_energy_eV_per_atom": -0.112, "structure_is_from": "Alexandria"}, {"formula": "CuAu2", "space_group": "I4/mmm", "share_of_atoms": 0.333, "formation_energy_eV_per_atom": -0.046, "structure_is_from": "Alexandria"}], "energy_above_that_mixture_meV_per_atom": 28}, "structure": {"cell": {"a": 8.486, "c": 3.68}, "sites": [["Pt", "2a", 0, 0, 0], ["Cu", "8h", 0.335, 0.335, 0], ["Au", "8i", 0.3208, 0, 0]], "relaxed_in": "r²SCAN", "before_relaxation": {"source": "a calculated one from the Alexandria database", "space_group": "I4/mmm", "cell": {"a": 8.477, "c": 3.827}, "sites": [["Pt", "2a", 0, 0, 0], ["Cu", "8h", 0.3371, 0.3371, 0], ["Au", "8i", 0.3223, 0, 0]]}}, "notes_on_the_results": {"notes": ["No lower state came from starting with parallel spins.", "Its electrons could fill whole bands, but these overlap the next by at least 1.72 eV."]}, "run_times": {"relaxation_and_ground_state": ["The learned potential PET-MAD, first guess at the structure, which DFT may not use (9 atoms): 11 s on 4 vCPUs (AMD EPYC).", "r²SCAN single point, 5 runs (9 atoms): from 10 s (81 k-points, spin-polarised) to 22 s (648 k-points) on 4 vCPUs (AMD EPYC), summing to 71 s.", "r²SCAN relaxation (9 atoms, 320 k-points, 7 steps): 20 s on 4 vCPUs (AMD EPYC).", "r²SCAN relaxation (9 atoms, 648 k-points, 6 steps): 13 s on 16 vCPUs (AMD EPYC).", "r²SCAN single point with band energies (9 atoms, 375 k-points, bands at 159 k-points): 11 s on 16 vCPUs (AMD EPYC).", "r²SCAN single point with density of states (9 atoms, 192 k-points, 1,536-point k-mesh for the density of states): 21 s on 4 vCPUs (AMD EPYC).", "r²SCAN+SOC single point with density of states (9 atoms, 192 k-points, 1,536-point k-mesh for the density of states): 26 s on 16 vCPUs (AMD EPYC).", "Together these used 22 vCPU-minutes."]}}